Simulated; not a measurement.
{"material": "amorphous Ge₃₉Sb₂₅S₂₁Se₁₅", "family": "selector and phase-change alloys", "design": {"base": "Ge", "second": "Se", "second_percent": 15, "third": "S", "third_percent": 21, "fourth": "Sb", "fourth_percent": 25}, "nominal_atomic_percent": {"Ge": 39.0, "S": 21.0, "Sb": 25.0, "Se": 15.0}, "method": "One cell of this glass, which learned potentials quenched from the melt and DFT then relaxed. One cell's values scatter about the glass's. The melts were cooled under a load, which was chosen to bring six trial glasses near their measured densities. So fast a quench leaves more disorder than a real glass has, and the composition may really crystallise or unmix. VASP then calculated the cells in r²SCAN+rVV10 at one k-point, without spin. A cell counts as relaxed if no force is over 0.15 eV/Å. A learned potential proposes how the ions follow a strain or a field, and directions in which it slides are pinned. That can leave one cell's modulus a fifth too high. The moduli are Voigt's averages, an upper bound. Neighbours are counted within 0.4 Å of the sum of their covalent radii but not across four-membered rings, and their means are over the atoms. The mean bond length averages each kind of bond's median. The formation energy is from the elements' crystals and molecules, whose runs had their own cutoff and k-meshes, with no correction. The electrons' responses are plain r²SCAN's. The spectrum is of independent electrons on a finer mesh, with the empty bands raised by HSE06's shift. Tauc's line is fitted where α is 100,000 to 400,000 per cm. The index is at 1550 nm, from that spectrum alone. The index leaves out the defects' absorption, below the Tauc gap or under 0.25 eV in r²SCAN. A nearly gapless cell's index can be a fifth from the others'.", "check_against_measurements": {"summary": "Against measurements on chalcogenide films and glasses, this method's mean error, and its root-mean-square error in a change, were: density 3% low and 4% (32 cases, and 1 with no value); Young's modulus 14% low and 20% (32 cases); index 7% high and 11% (18 cases); dielectric constant κ 4% high and 24% (8 cases, and 2 with no value); Tauc gap 22% low and 29% (27 cases). Over amorphous materials of all sorts, they were 1% high and 2% for 50 bond lengths, and 1% high and 13% for 53 coordination numbers. Between like materials the Tauc gap did no better than predicting no change. There were too few cases to judge dielectric constant κ. No formation energy or thermal conductivity was compared.", "properties": {"density": {"bar": "met", "least_change_taken_as_resolved": "10%"}, "Young's modulus": {"bar": "missed, with an error in a change of 20%, against a bar of 13% and 44% for predicting no change", "least_change_taken_as_resolved": "22%"}, "refractive index": {"bar": "missed, with an error in a change of 11%, against a bar of 3.5% and 22% for predicting no change", "least_change_taken_as_resolved": "13%"}, "mean bond length": {"bar": "missed, with an error in a change of 2.7% among films, against a bar of 2% and 22% for predicting no change", "least_change_taken_as_resolved": "4%"}, "mean coordination number": {"bar": "missed, with an error in a change of 13% (15% among films), against a bar of 10% and 69% for predicting no change", "least_change_taken_as_resolved": "17%"}}, "failed": {"Tauc gap, between like materials": "an error in a change of 29%, against a bar of 9% and 24% for predicting no change"}}, "atoms_in_the_cell": {"Ge": 40, "S": 21, "Sb": 26, "Se": 15}, "density_g_per_cm3": 4.812, "youngs_modulus_gpa": 32.776, "mean_coordination": 3.098, "mean_bond_length_angstrom": 2.537, "formation_energy_ev_per_atom": -0.042, "bulk_modulus_gpa": 25.291, "shear_modulus_gpa": 12.763, "failures": [], "structure_from_the_learned_potential": {"cubic_cell_side_angstrom": 14.009, "positions_angstrom": {"Ge": [[1.85, 3.835, 12.737], [13.663, 11.781, 9.221], [6.992, 3.484, 10.799], [7.862, 11.639, 3.028], [0.414, 0.808, 0.459], [7.253, 0.404, 13.137], [13.964, 12.859, 12.981], [12.107, 9.864, 12.574], [10.228, 6.788, 9.058], [12.344, 5.023, 6.123], [12.711, 3.334, 11.284], [6.376, 11.112, 7.151], [4.579, 12.579, 6.39], [5.033, 5.876, 8.844], [13.89, 1.455, 2.777], [0.017, 9.348, 3.56], [5.319, 9.955, 8.998], [12.769, 12.317, 6.996], [12.435, 1.698, 5.697], [13.205, 13.643, 10.749], [8.84, 3.438, 0.039], [0.573, 12.45, 5.252], [1.858, 10.758, 8.785], [8.856, 7.295, 12.505], [6.716, 8.34, 2.222], [12.295, 8.688, 6.658], [1.317, 5.224, 0.926], [3.416, 13.556, 12.853], [13.888, 3.953, 2.625], [11.59, 4.327, 1.74], [4.928, 3.209, 13.719], [11.913, 10.266, 10.051], [0.894, 5.493, 8.829], [8.777, 5.842, 0.735], [13.523, 6.993, 0.63], [8.35, 10.823, 13.5], [10.452, 1.559, 9.503], [9.58, 10.968, 9.425], [3.832, 0.072, 8.357], [5.336, 6.855, 11.04]], "S": [[0.418, 5.07, 11.151], [8.96, 2.884, 11.858], [12.406, 8.293, 8.935], [0.33, 8.626, 5.744], [11.865, 5.626, 13.915], [12.03, 0.652, 3.734], [8.704, 8.775, 8.941], [10.946, 3.418, 5.523], [10.598, 6.5, 11.28], [5.554, 1.8, 11.819], [12.741, 4.618, 8.277], [12.19, 11.766, 13.798], [10.651, 2.441, 0.912], [1.913, 9.287, 2.397], [6.684, 6.095, 1.8], [13.841, 8.482, 12.957], [13.838, 2.793, 13.449], [1.591, 13.959, 7.715], [2.918, 6.281, 2.104], [10.953, 13.736, 10.856], [13.402, 11.477, 3.484]], "Sb": [[5.115, 11.581, 2.695], [4.715, 8.914, 3.922], [8.218, 13.783, 4.575], [8.541, 12.583, 7.308], [3.845, 11.892, 10.082], [2.566, 10.816, 6.097], [7.3, 5.972, 5.466], [3.967, 8.019, 7.675], [3.049, 1.55, 10.845], [1.939, 8.175, 9.725], [7.758, 11.98, 11.169], [4.555, 4.574, 2.604], [3.327, 3.898, 8.899], [1.882, 0.545, 4.21], [7.759, 0.789, 9.033], [5.34, 0.022, 4.305], [7.323, 2.658, 6.817], [2.152, 11.726, 1.998], [7.013, 8.937, 5.621], [4.492, 5.382, 5.341], [7.033, 8.982, 10.839], [2.074, 11.271, 13.142], [4.455, 2.625, 6.59], [8.949, 9.223, 3.459], [1.086, 2.103, 6.484], [7.525, 5.192, 8.224]], "Se": [[0.14, 1.7, 10.029], [5.49, 12.863, 13.815], [8.876, 12.546, 1.057], [10.968, 6.965, 5.745], [9.847, 5.463, 2.863], [2.767, 0.991, 0.798], [11.28, 0.229, 7.218], [10.125, 9.106, 13.802], [0.335, 4.963, 4.796], [11.13, 10.673, 6.192], [6.434, 9.407, 0.058], [3.432, 7.978, 11.912], [6.945, 2.227, 1.012], [12.423, 7.959, 2.552], [6.271, 5.2, 12.557]]}}, "structure_relaxed_by_dft": {"cubic_cell_side_angstrom": 13.987, "positions_angstrom": {"Ge": [[1.715, 3.765, 12.739], [13.678, 11.743, 9.315], [6.934, 3.314, 10.692], [7.841, 11.749, 3.013], [0.276, 0.721, 0.462], [7.347, 0.157, 13.242], [13.912, 12.777, 12.925], [12.106, 9.753, 12.605], [10.248, 6.766, 8.991], [12.375, 5.032, 6.126], [12.526, 3.19, 11.321], [6.416, 11.294, 6.97], [4.485, 12.57, 6.162], [5.076, 5.974, 9.194], [13.744, 1.33, 2.789], [13.966, 9.256, 3.608], [5.372, 10.058, 8.819], [12.788, 12.272, 7.077], [12.438, 1.67, 5.777], [13.124, 13.657, 10.739], [8.82, 3.342, 0.034], [0.516, 12.315, 5.275], [1.974, 10.872, 8.924], [8.728, 7.287, 12.408], [6.881, 8.426, 2.219], [12.248, 8.662, 6.685], [1.276, 5.113, 0.974], [3.365, 13.621, 12.802], [13.796, 3.836, 2.641], [11.478, 4.224, 1.824], [4.949, 3.006, 13.628], [11.912, 10.196, 10.121], [0.916, 5.459, 9.084], [8.82, 5.781, 0.712], [13.47, 6.892, 0.699], [8.461, 10.819, 13.481], [10.24, 1.645, 9.746], [9.766, 11.072, 9.183], [3.974, 0.202, 8.158], [5.285, 7.035, 11.444]], "S": [[0.159, 5.008, 11.288], [8.935, 2.847, 11.788], [12.398, 8.235, 8.939], [0.334, 8.562, 5.812], [11.739, 5.566, 13.984], [11.909, 0.576, 3.864], [8.905, 8.851, 8.597], [10.939, 3.384, 5.682], [10.567, 6.62, 11.266], [5.581, 1.582, 11.716], [12.811, 4.719, 8.294], [12.171, 11.667, 13.8], [10.615, 2.316, 0.926], [1.864, 9.286, 2.43], [6.546, 6.246, 1.446], [13.825, 8.365, 13.011], [13.674, 2.718, 13.47], [1.638, 0.028, 7.74], [2.854, 6.12, 2.268], [10.875, 13.76, 10.977], [13.208, 11.335, 3.63]], "Sb": [[5.057, 11.627, 2.492], [4.811, 8.9, 3.897], [8.122, 0.112, 4.372], [8.592, 12.818, 6.918], [4.092, 12.077, 10.024], [2.507, 10.729, 6.161], [7.452, 6.194, 5.613], [3.954, 7.963, 7.769], [3.239, 1.571, 10.606], [1.831, 8.207, 9.687], [7.925, 11.849, 11.116], [4.805, 4.667, 2.518], [3.399, 3.932, 8.796], [1.814, 0.425, 4.171], [7.565, 0.799, 8.838], [5.194, 0.09, 4.081], [7.435, 2.809, 6.751], [2.026, 11.724, 1.898], [7.136, 9.096, 5.558], [4.651, 5.703, 5.185], [7.23, 9.098, 10.5], [2.08, 11.246, 13.066], [4.572, 2.859, 6.402], [9.131, 9.361, 3.486], [1.138, 2.108, 6.406], [7.517, 5.249, 8.34]], "Se": [[0.065, 1.729, 10.01], [5.392, 12.759, 13.846], [8.942, 12.625, 0.986], [10.938, 6.921, 5.714], [9.642, 5.239, 2.942], [2.614, 1.07, 0.795], [11.458, 0.273, 7.442], [10.108, 9.041, 13.833], [0.363, 4.924, 4.771], [11.042, 10.65, 6.302], [6.534, 9.473, 0.062], [2.93, 7.393, 11.926], [6.954, 2.069, 0.995], [12.368, 7.837, 2.617], [6.244, 4.934, 12.509]]}}, "run_times": ["melt and quench on a learned NEP in LAMMPS, and an anneal on PET-MAD-S 1.6, 6 runs (98 to 102 atoms): 1,167 to 1,665 s each on 4 vCPUs (AMD EPYC).", "r²SCAN+rVV10 relaxation in VASP, 6 runs (98 to 102 atoms): 914 to 2,158 s each on 16 vCPUs (AMD EPYC).", "r²SCAN response to a field in VASP, 2 runs (98 to 102 atoms): 2,520 to 5,733 s each on 16 vCPUs (AMD EPYC).", "r²SCAN+rVV10 force constants in VASP, 2 runs (98 to 102 atoms): 490 to 626 s each on 16 vCPUs (AMD EPYC).", "r²SCAN+rVV10 elastic constants in VASP, 6 runs (98 to 102 atoms): 631 to 1,613 s each on 16 vCPUs (AMD EPYC, Intel Xeon).", "HSE06 levels in VASP, 4 runs (98 to 102 atoms): 174 to 224 s each on 16 vCPUs (AMD EPYC, Intel Xeon).", "r²SCAN optical spectrum in VASP, 4 runs (98 to 102 atoms): 306 to 1,028 s each on 16 vCPUs (AMD EPYC, Intel Xeon).", "r²SCAN response to a field in VASP, with no result, 2 runs: 101 to 136 s each on 16 vCPUs (AMD EPYC)."]}